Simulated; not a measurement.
{"formula": "SrFe2Rh3", "space_group": "P6/mmm", "property": "Bader charges", "method": {"name": "r²SCAN, with Bader's analysis of the density", "program": "our DFT code", "known_error": "In our tests on over 100 crystals, our DFT code's and VASP's mean charges of an element differed by 0.01 e in the median, and by about 0.3 e at most, in perchlorates, where our DFT code's match a calculation with all the electrons."}, "notes": ["A Bader charge is not an oxidation state: in a salt it's usually smaller, and in an alloy it also counts how the atoms share the space.", "Our own script averages the atoms' charges, and gives any maximum of the density on a bond between two like atoms of a non-metal or metalloid to those atoms.", "Electrons between the atoms, as in an electride, count as an atom's unless the density has a maximum there.", "The remaining notes are on the crystal's structure and ground state.", "r²SCAN puts the magnetic metals Cr, Fe and Co too low in energy beside many of their compounds, so one that has been made can seem unstable, most of all where that element is among its competing phases.", "r²SCAN can give a metal moments that are too large, or that the real one lacks, and can choose the wrong order."], "values": {"mean_charges_e": {"Sr": 1.38, "Fe": 0.46, "Rh": -0.77}, "mean_basin_volumes_Å3": {"Sr": 17.4, "Fe": 12.5, "Rh": 20.4}}, "structure": {"cell": {"a": 5.567, "c": 3.855}, "sites": [["Sr", "1a", 0, 0, 0], ["Fe", "2c", "1/3", "2/3", 0], ["Rh", "3g", 0.5, 0, 0.5]], "relaxed_in": "r²SCAN", "starting_structure": "a calculated one from the Alexandria database"}, "ground_state": {"method": "r²SCAN", "program": "our DFT code", "energy_above_hull_meV_per_atom": 92, "magnetic_order": "ferromagnetic"}, "run_times": {"this_property": ["Our DFT code, r²SCAN single point with Bader charges (6 atoms, 1,872 k-points, spin-polarised): 52 s on 4 vCPUs (AMD EPYC)."]}}